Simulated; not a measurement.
{"formula": "BaY2CuO5", "space_group": "Pnma", "property": "lattice thermal conductivity", "of": {"temperature_K": 600}, "method": {"name": "the phonons' Boltzmann equation with three-phonon, four-phonon and isotope scattering but none by spins, and wave-like tunnelling between branches, on forces from r²SCAN", "program": "The DFT code, phono3py 4.13 and FourPhonon 1.3, with our own scripts for the force constants", "known_error": "In our test of r²SCAN near 300 K on 7 crystals with such strongly damped phonons, it was typically a factor of 1.4 from the measured value, and mostly too low. None of those was a metal or a magnet, or held hydrogen."}, "notes": ["The conductivity is a mean over directions, for the perfect lattice as it is at 0 K, whether or not that survives to this temperature.", "The force constants were fitted to the forces in 20 randomly displaced supercells, with Born charges found by perturbation theory with PBEsol+U, on the crystal as relaxed in that, with a U of 7 eV on Cu.", "The strongest bonds set the cubic forces' share, which says little of a loosely held atom.", "The carriers' medians are weighted by the heat that each mode carries, and that of the free path needn't be the product of the other two. These medians follow whichever modes still carry the heat, so more scattering can raise them.", "Branches are counted from the lowest at each wavevector.", "The phonons' mesh has 147 wavevectors, and a listed mode's share of the heat is that of all its equivalent wavevectors together. The modes nearest Γ also stand for the longer waves that the mesh misses, so their shares, and those of the lowest frequencies, depend on the mesh.", "Tunnelling between branches is in the conductivity, and is left out of the shares of the heat and of the medians.", "An element's sites are numbered in the order in which the structure lists them.", "The heat capacity and the diffusivity too are the vibrations' alone.", "Wavevectors q are in the reciprocal axes of the conventional cell.", "The remaining notes are on the crystal's structure and ground state.", "r²SCAN can choose the wrong magnetic order, or give one to a crystal that really has none."], "caution": "Some of these results are doubtful; see the notes after them.", "values": {"conductivity_W_per_m_K": 2.3, "conductivity_by_axis_W_per_m_K": {"a": 2.1, "b": 2.6, "c": 2.0}, "isotopically_pure_conductivity_W_per_m_K": 2.3, "conductivity_in_100_nm_grains_W_per_m_K": 1.9, "conductivity_by_axis_within_one_100_nm_grain_W_per_m_K": {"a": 1.8, "b": 2.3, "c": 1.6}, "frequency_below_which_heat_is_carried_in_100_nm_grains_cm-1": {"50%": 62, "90%": 255}, "percent_of_heat_by_the_lowest_three_branches_in_100_nm_grains": 56, "lattice_thermal_diffusivity_mm2_per_s": 0.78, "isochoric_heat_capacity_MJ_per_m3_K": 2.88, "heat_carriers": {"median_free_path_nm": 21, "median_speed_km_per_s": 2.9, "median_lifetime_ps": 6.0, "percent_of_heat_capacity_that_carries_half_the_heat": 0.42}, "frequency_below_which_heat_is_carried_cm-1": {"50%": 56, "90%": 210}, "percent_of_heat_by_frequency_cm-1": {"0 to 50": 40, "50 to 100": 34, "100 to 150": 9, "150 to 200": 6, "200 to 250": 3, "250 to 300": 2, "300 to 350": 2, "over 350": 4}, "percent_of_heat_by_branch": {"1": 22, "2": 26, "3": 16, "4": 3, "5": 3, "6": 0, "7 to 108": 29}, "modes_that_carry_the_most_heat": [{"branch": 3, "at": "q = (0, 0, 1/7)", "equivalent_wavevectors": 2, "frequency_cm-1": 37, "speed_km_per_s": 5.3, "lifetime_ps": 17, "percent_of_heat": 4.7}, {"branch": 3, "at": "q = (0, 1/7, 0)", "equivalent_wavevectors": 2, "frequency_cm-1": 56, "speed_km_per_s": 6.1, "lifetime_ps": 8.6, "percent_of_heat": 4.5}, {"branch": 2, "at": "q = (0, 0, 1/7)", "equivalent_wavevectors": 2, "frequency_cm-1": 25, "speed_km_per_s": 3.7, "lifetime_ps": 27, "percent_of_heat": 3.6}, {"branch": 3, "at": "q = (0, 1/7, 1/7)", "equivalent_wavevectors": 4, "frequency_cm-1": 63, "speed_km_per_s": 5.3, "lifetime_ps": 5.6, "percent_of_heat": 3.5}, {"branch": 2, "at": "q = (1/3, 0, 0)", "equivalent_wavevectors": 2, "frequency_cm-1": 34, "speed_km_per_s": 3.4, "lifetime_ps": 17, "percent_of_heat": 3.3}, {"branch": 2, "at": "q = (1/3, 0, 1/7)", "equivalent_wavevectors": 4, "frequency_cm-1": 36, "speed_km_per_s": 3.1, "lifetime_ps": 13, "percent_of_heat": 3.1}, {"branch": 1, "at": "q = (1/3, 1/7, 1/7)", "equivalent_wavevectors": 8, "frequency_cm-1": 43, "speed_km_per_s": 2.9, "lifetime_ps": 8.0, "percent_of_heat": 3.0}, {"branch": 2, "at": "q = (1/3, 1/7, 1/7)", "equivalent_wavevectors": 8, "frequency_cm-1": 51, "speed_km_per_s": 3.0, "lifetime_ps": 7.0, "percent_of_heat": 2.7}], "heat_capacity_weighted_anharmonic_linewidth_percent_of_frequency": 5.0, "cubic_forces_at_classical_thermal_displacements_percent_of_harmonic": 20, "four_phonon_percent_of_heat_carrying_phonons_scattering": 11, "tunnelling_percent_of_conductivity": 31}, "structure": {"cell": {"a": 12.16, "b": 5.661, "c": 7.154}, "sites": [["Ba", "4c", 0.095, 0.25, 0.0687], ["Y", "4c", 0.2123, 0.25, 0.6146], ["Y", "4c", 0.4258, 0.25, 0.8962], ["Cu", "4c", 0.3394, 0.25, 0.2834], ["O", "4c", 0.3999, 0.25, 0.5816], ["O", "8d", 0.0677, 0.5073, 0.6646], ["O", "8d", 0.228, 0.005, 0.3549]], "relaxed_in": "r²SCAN", "starting_structure": "a measured one from the Crystallography Open Database"}, "ground_state": {"method": "r²SCAN", "program": "dft", "energy_above_hull_meV_per_atom": 0, "magnetic_order": "antiferromagnetic"}, "notes_on_the_results": {"notes": ["The forces are those of the antiferromagnetic state that was calculated, at 0 K. Its spins then have less symmetry than the crystal, so the fit averages the force constants over their domains, and misses the harmonic forces by 0.4%. Heat that the spins carry is left out, and so is their scattering of phonons. That scattering would lower the lattice's part, above all where the spins are disordered. In our test at 300 K, MnF₂, MnO and MnTe, and NiO and Fe₂O₃ with a U, came out at 0.7 to 1.4 times their measured conductivities, but Cr₂O₃ at 3.4 times.", "The conductivity would be 9% higher without four-phonon scattering, and unchanged in the relaxation-time approximation.", "Our own correction for the longest sound waves, which phono3py's mesh samples poorly, gives 13% of the conductivity.", "The grains' walls are taken to scatter every phonon. The conductivity in grains includes 0.70 W/(m K) of tunnelling, which was calculated again with the walls' scattering added to the modes' widths. The values by axis within one grain include tunnelling.", "Tunnelling isn't calculated again for the mean values without four-phonon scattering and with one isotope of each element, but is held at 0.70 W/(m K).", "By the fitted force constants, the lowest optical mode at Γ is 67 cm⁻¹, moving the atoms mostly along c, with 79% of its kinetic energy on Ba and 14% on Y (11% on Y1); and the lowest mode of the waves that double the cell, at q = (1/2, 0, 0), is 40 cm⁻¹, moving the atoms mostly along b, with 37% of its kinetic energy on Y (19% on Y1 and 18% on Y2), 34% on Ba, 16% on O and 13% on Cu. A mode can be low because its atoms are heavy, so these shares needn't show which atom is held most loosely.", "At 600 K its phonons are strongly damped. Heat then also shifts their frequencies, which is left out, and can change the value by a third or more.", "A separate calculation of its harmonic spectrum, by frozen waves, found no imaginary mode at its own wavevectors.", "The remaining notes are on the crystal's structure and ground state.", "Without a U, the gap in r²SCAN of a compound with moments on an open d shell can be several times too narrow."]}, "run_times": {"this_property": ["Drawing of randomly displaced supercells: 4 s on 4 vCPUs (AMD EPYC).", "r²SCAN single point, 24 runs (spin-polarised): from 2.0 min (216 atoms, 4 k-points) to 7.2 min (360 atoms, 4 k-points) on 16 vCPUs (AMD EPYC), summing to 92 min.", "PBEsol+U single point, 3 runs (72 atoms, spin-polarised): from 20 s (16 k-points) to 74 s (48 k-points) on 16 vCPUs, summing to 2.1 min.", "PBEsol+U search for the lowest filling of the orbitals (72 atoms, 4 k-points, spin-polarised, light settings): 45 s on 4 vCPUs (AMD EPYC).", "PBEsol+U relaxation (72 atoms, 16 k-points, spin-polarised, 5 steps): 43 s on 16 vCPUs (AMD EPYC).", "PBEsol+U single point with band energies, 3 runs (72 atoms, 48 k-points, spin-polarised): from 71 s (bands at 11 k-points) to 8.4 min (bands at 56 k-points) on 16 vCPUs, summing to 11 min.", "PBEsol+U DFPT permittivity and Born charges with their ground state (72 atoms, 16 k-points, further k-points of its own for the field's response, spin-polarised): 12 min on 16 vCPUs (AMD EPYC).", "phono3py and FourPhonon, phonon Boltzmann transport with three-phonon scattering and randomly sampled four-phonon processes, after a fit of force constants to given forces (36 atoms, 147 three-phonon q-points): 9.7 min on 16 vCPUs (Intel Xeon).", "Together these used 34 vCPU-hours."]}}